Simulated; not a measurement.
{"series": "A free film of a compound in the phase monoclinic (P2₁/c) with (-111) faces, 5 layers of cations thick, at its crystal's own lattice, with 4 × (O replaced by NH) on each face of the cell", "what_changes": "the compound", "about": "These values are gathered from the members' own records, and the series may have further members that aren't given here. A pair of members is compared in the methods that have both. The methods disagree on it if two put it in opposite orders, each by more than any stated margin, and it's otherwise too close to tell if one is within that margin. Signs are counted likewise. A percentage is null where the mean size is within the margin. Agreement between methods doesn't show that they're right.", "quantities": [{"quantity": "the mean surface energy of its two faces, against free NH3 and H2O at 0 K, in J/m²", "methods_and_checks": ["Single points, in VASP unless another code is named, on r²SCAN+rVV10 structures that the learned potential PET-MAD searched, at 0 K with static nuclei. One-shot HSE06 is HSE06's energy and levels on r²SCAN+rVV10's orbitals, without self-consistency. It hasn't been checked against measurements. A search with twice the effort, from another seed, found a lower form, by over 0.02 J/m², in 3 of 34 films with an ending or moved ions that keep their phase. The largest gain was 0.09 J/m², or 8% of their mean surface energy. The records give the forms so found, but a film with no such start may have missed as much."], "members": [{"member": "HfO2", "r²SCAN+rVV10": 3.125, "r²SCAN": 2.931, "PBEsol": 2.657, "LDA": 2.874, "one-shot HSE06": 2.669}, {"member": "ZrO2", "r²SCAN+rVV10": 2.997, "r²SCAN": 2.819, "PBEsol": 2.585, "LDA": 2.801, "one-shot HSE06": 2.604}, {"member": "Hf0.5Zr0.5O2", "r²SCAN+rVV10": 3.06, "r²SCAN": 2.873, "PBEsol": 2.621, "LDA": 2.838, "one-shot HSE06": 2.635}], "agreement": {"margin": 0.02, "all methods": {"on_each_member's_sign": {"agree": 3, "disagree": 0}, "on_each_pair's_order": {"agree": 3, "disagree": 0}}, "r²SCAN against r²SCAN+rVV10": {"on_each_member's_sign": {"agree": 3, "disagree": 0}, "on_each_pair's_order": {"agree": 3, "disagree": 0}, "mean_difference": -0.186, "mean_absolute_difference_as_percent_of_the_mean_size": 6.1, "mean_absolute_difference_in_changes_between_members_as_percent_of_their_mean_size": 12.5}, "PBEsol against r²SCAN+rVV10": {"on_each_member's_sign": {"agree": 3, "disagree": 0}, "on_each_pair's_order": {"agree": 3, "disagree": 0}, "mean_difference": -0.44, "mean_absolute_difference_as_percent_of_the_mean_size": 14.4, "mean_absolute_difference_in_changes_between_members_as_percent_of_their_mean_size": 43.7}, "LDA against r²SCAN+rVV10": {"on_each_member's_sign": {"agree": 3, "disagree": 0}, "on_each_pair's_order": {"agree": 3, "disagree": 0}, "mean_difference": -0.223, "mean_absolute_difference_as_percent_of_the_mean_size": 7.3, "mean_absolute_difference_in_changes_between_members_as_percent_of_their_mean_size": 43.0}, "one-shot HSE06 against r²SCAN+rVV10": {"on_each_member's_sign": {"agree": 3, "disagree": 0}, "on_each_pair's_order": {"agree": 3, "disagree": 0}, "mean_difference": -0.425, "mean_absolute_difference_as_percent_of_the_mean_size": 13.9, "mean_absolute_difference_in_changes_between_members_as_percent_of_their_mean_size": 49.2}}}, {"quantity": "the film's energy over the compound's usual crystal, against free NH3 and H2O at 0 K, in meV per cation", "methods_and_checks": ["Single points, in VASP unless another code is named, on r²SCAN+rVV10 structures that the learned potential PET-MAD searched, at 0 K with static nuclei. One-shot HSE06 is HSE06's energy and levels on r²SCAN+rVV10's orbitals, without self-consistency. It hasn't been checked against measurements. A search with twice the effort, from another seed, found a lower form, by over 0.02 J/m², in 3 of 34 films with an ending or moved ions that keep their phase. The largest gain was 0.09 J/m², or 8% of their mean surface energy. The records give the forms so found, but a film with no such start may have missed as much."], "members": [{"member": "HfO2", "r²SCAN+rVV10": 849.7, "r²SCAN": 796.9, "PBEsol": 722.5, "LDA": 781.5, "one-shot HSE06": 725.6}, {"member": "ZrO2", "r²SCAN+rVV10": 830.1, "r²SCAN": 781.0, "PBEsol": 716.1, "LDA": 775.8, "one-shot HSE06": 721.2}, {"member": "Hf0.5Zr0.5O2", "r²SCAN+rVV10": 839.6, "r²SCAN": 788.5, "PBEsol": 719.1, "LDA": 778.7, "one-shot HSE06": 723.1}], "agreement": {"margin": 3.0, "all methods": {"on_each_member's_sign": {"agree": 3, "disagree": 0}, "on_each_pair's_order": {"agree": 1, "disagree": 0, "too_close_to_tell": 2}}, "r²SCAN against r²SCAN+rVV10": {"on_each_member's_sign": {"agree": 3, "disagree": 0}, "on_each_pair's_order": {"agree": 3, "disagree": 0}, "mean_difference": -51.0, "mean_absolute_difference_as_percent_of_the_mean_size": 6.1, "mean_absolute_difference_in_changes_between_members_as_percent_of_their_mean_size": 18.9}, "PBEsol against r²SCAN+rVV10": {"on_each_member's_sign": {"agree": 3, "disagree": 0}, "on_each_pair's_order": {"agree": 2, "disagree": 0, "too_close_to_tell": 1}, "mean_difference": -121.0, "mean_absolute_difference_as_percent_of_the_mean_size": 14.4, "mean_absolute_difference_in_changes_between_members_as_percent_of_their_mean_size": 67.3}, "LDA against r²SCAN+rVV10": {"on_each_member's_sign": {"agree": 3, "disagree": 0}, "on_each_pair's_order": {"agree": 1, "disagree": 0, "too_close_to_tell": 2}, "mean_difference": -61.1, "mean_absolute_difference_as_percent_of_the_mean_size": 7.3, "mean_absolute_difference_in_changes_between_members_as_percent_of_their_mean_size": 70.9}, "one-shot HSE06 against r²SCAN+rVV10": {"on_each_member's_sign": {"agree": 3, "disagree": 0}, "on_each_pair's_order": {"agree": 1, "disagree": 0, "too_close_to_tell": 2}, "mean_difference": -116.0, "mean_absolute_difference_as_percent_of_the_mean_size": 13.9, "mean_absolute_difference_in_changes_between_members_as_percent_of_their_mean_size": 77.6}}}, {"quantity": "the film's gap, in eV", "methods_and_checks": ["Single points, in VASP unless another code is named, on r²SCAN+rVV10 structures that the learned potential PET-MAD searched, at 0 K with static nuclei. One-shot HSE06 is HSE06's energy and levels on r²SCAN+rVV10's orbitals, without self-consistency. The crystals' ionisation energies in HSE06, one-shot or self-consistent, against 9 from photoemission on oxides and GaN: 7% off on average (our mark is 10%), and 3 are too large in size; the changes between them are 71% off (mark 50%), and 24 of 27 go the right way. This missed our marks. A search with twice the effort, from another seed, found a lower form, by over 0.02 J/m², in 3 of 34 films with an ending or moved ions that keep their phase. The largest gain was 0.09 J/m², or 8% of their mean surface energy. The records give the forms so found, but a film with no such start may have missed as much. With hydrogen on the faces, the levels depend on which of several nearly tied arrangements is lowest. In 33 of our first 94 watered films with several forms, those within 0.1 eV of each other differed by over 0.5 eV in the vacuum's step, and by up to 1.9 eV, or 30% of an ionisation energy. One-shot gaps are wider than self-consistent ones by 10% in TiO2, 32% in CeO2, and within 5% of them in our other compounds that had both."], "members": [{"member": "HfO2", "r²SCAN+rVV10": 3.87, "one-shot HSE06": 4.54}, {"member": "ZrO2", "r²SCAN+rVV10": 3.81, "one-shot HSE06": 4.72}, {"member": "Hf0.5Zr0.5O2", "r²SCAN+rVV10": 3.79, "one-shot HSE06": 4.58}], "agreement": {"margin": 0.05, "one-shot HSE06 against r²SCAN+rVV10": {"on_each_member's_sign": {"agree": 3, "disagree": 0}, "on_each_pair's_order": {"agree": 0, "disagree": 1, "too_close_to_tell": 2}, "mean_difference": 0.79, "mean_absolute_difference_as_percent_of_the_mean_size": 20.7, "mean_absolute_difference_in_changes_between_members_as_percent_of_their_mean_size": 300.0}}}, {"quantity": "the crystal's ionisation energy through the film's faces, as their mean, in eV", "methods_and_checks": ["Single points, in VASP unless another code is named, on r²SCAN+rVV10 structures that the learned potential PET-MAD searched, at 0 K with static nuclei. One-shot HSE06 is HSE06's energy and levels on r²SCAN+rVV10's orbitals, without self-consistency. The crystals' ionisation energies in HSE06, one-shot or self-consistent, against 9 from photoemission on oxides and GaN: 7% off on average (our mark is 10%), and 3 are too large in size; the changes between them are 71% off (mark 50%), and 24 of 27 go the right way. This missed our marks. A search with twice the effort, from another seed, found a lower form, by over 0.02 J/m², in 3 of 34 films with an ending or moved ions that keep their phase. The largest gain was 0.09 J/m², or 8% of their mean surface energy. The records give the forms so found, but a film with no such start may have missed as much. With hydrogen on the faces, the levels depend on which of several nearly tied arrangements is lowest. In 33 of our first 94 watered films with several forms, those within 0.1 eV of each other differed by over 0.5 eV in the vacuum's step, and by up to 1.9 eV, or 30% of an ionisation energy. One-shot gaps are wider than self-consistent ones by 10% in TiO2, 32% in CeO2, and within 5% of them in our other compounds that had both."], "members": [{"member": "HfO2", "r²SCAN+rVV10": 4.9, "one-shot HSE06": 5.63}, {"member": "ZrO2", "r²SCAN+rVV10": 5.04, "one-shot HSE06": 5.77}, {"member": "Hf0.5Zr0.5O2", "r²SCAN+rVV10": 4.97, "one-shot HSE06": 5.7}], "agreement": {"margin": 0.05, "one-shot HSE06 against r²SCAN+rVV10": {"on_each_member's_sign": {"agree": 3, "disagree": 0}, "on_each_pair's_order": {"agree": 3, "disagree": 0}, "mean_difference": 0.73, "mean_absolute_difference_as_percent_of_the_mean_size": 14.7, "mean_absolute_difference_in_changes_between_members_as_percent_of_their_mean_size": 0.0}}}, {"quantity": "the energy of the change from the bare film, against free NH3 and H2O at 0 K, in eV for each (O replaced by NH)", "methods_and_checks": ["Single points, in VASP unless another code is named, on r²SCAN+rVV10 structures that the learned potential PET-MAD searched, at 0 K with static nuclei. One-shot HSE06 is HSE06's energy and levels on r²SCAN+rVV10's orbitals, without self-consistency. It hasn't been checked against measurements. A search with twice the effort, from another seed, found a lower form, by over 0.02 J/m², in 3 of 34 films with an ending or moved ions that keep their phase. The largest gain was 0.09 J/m², or 8% of their mean surface energy. The records give the forms so found, but a film with no such start may have missed as much."], "members": [{"member": "HfO2", "r²SCAN+rVV10": 1.102, "r²SCAN": 1.134, "PBEsol": 1.005, "LDA": 1.005, "one-shot HSE06": 1.046}, {"member": "ZrO2", "r²SCAN+rVV10": 1.132, "r²SCAN": 1.163, "PBEsol": 1.041, "LDA": 1.044, "one-shot HSE06": 1.08}, {"member": "Hf0.5Zr0.5O2", "r²SCAN+rVV10": 1.119, "r²SCAN": 1.15, "PBEsol": 1.025, "LDA": 1.026, "one-shot HSE06": 1.065}], "agreement": {"margin": 0.03, "all methods": {"on_each_member's_sign": {"agree": 3, "disagree": 0}, "on_each_pair's_order": {"agree": 0, "disagree": 0, "too_close_to_tell": 3}}, "r²SCAN against r²SCAN+rVV10": {"on_each_member's_sign": {"agree": 3, "disagree": 0}, "on_each_pair's_order": {"agree": 0, "disagree": 0, "too_close_to_tell": 3}, "mean_difference": 0.0313, "mean_absolute_difference_as_percent_of_the_mean_size": 2.8, "mean_absolute_difference_in_changes_between_members_as_percent_of_their_mean_size": null}, "PBEsol against r²SCAN+rVV10": {"on_each_member's_sign": {"agree": 3, "disagree": 0}, "on_each_pair's_order": {"agree": 0, "disagree": 0, "too_close_to_tell": 3}, "mean_difference": -0.094, "mean_absolute_difference_as_percent_of_the_mean_size": 8.4, "mean_absolute_difference_in_changes_between_members_as_percent_of_their_mean_size": null}, "LDA against r²SCAN+rVV10": {"on_each_member's_sign": {"agree": 3, "disagree": 0}, "on_each_pair's_order": {"agree": 0, "disagree": 0, "too_close_to_tell": 3}, "mean_difference": -0.0927, "mean_absolute_difference_as_percent_of_the_mean_size": 8.3, "mean_absolute_difference_in_changes_between_members_as_percent_of_their_mean_size": null}, "one-shot HSE06 against r²SCAN+rVV10": {"on_each_member's_sign": {"agree": 3, "disagree": 0}, "on_each_pair's_order": {"agree": 0, "disagree": 0, "too_close_to_tell": 3}, "mean_difference": -0.054, "mean_absolute_difference_as_percent_of_the_mean_size": 4.8, "mean_absolute_difference_in_changes_between_members_as_percent_of_their_mean_size": null}}}, {"quantity": "the mean surface stress, in N/m", "methods_and_checks": ["Single points, in VASP unless another code is named, on r²SCAN+rVV10 structures that the learned potential PET-MAD searched, at 0 K with static nuclei. One-shot HSE06 is HSE06's energy and levels on r²SCAN+rVV10's orbitals, without self-consistency. It hasn't been checked against measurements. A search with twice the effort, from another seed, found a lower form, by over 0.02 J/m², in 3 of 34 films with an ending or moved ions that keep their phase. The largest gain was 0.09 J/m², or 8% of their mean surface energy. The records give the forms so found, but a film with no such start may have missed as much."], "members": [{"member": "HfO2", "r²SCAN+rVV10": 1.83}, {"member": "ZrO2", "r²SCAN+rVV10": 1.56}, {"member": "Hf0.5Zr0.5O2", "r²SCAN+rVV10": 1.69}]}]}